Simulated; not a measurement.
{"formula": "Ca3CeTh2P6", "space_group": "C2/m", "property": "relaxed structure and formation energy", "method": {"name": "r²SCAN+rVV10", "program": "our DFT code", "known_error": "On compounds with a large volume per atom in our tests, it missed measured formation enthalpies by 0.06 eV per atom and volumes by 1.7% on average. Its competing phases and elements may have used any of our builds. Put on one zero, their energies agreed within 0.13 meV per atom in nine of ten, but about one magnetic run in fifty ended in another state."}, "notes": ["A learned potential took the relaxation's first steps, and DFT finished it. No distortion of lower symmetry was looked for, except any that an order of spins or orbitals brings, so the crystal may be unstable against one.", "The values with spin–orbit coupling rest on a further run, with no atom moved. All the others leave it out. In our tests on ThN and ThTe, the coupling raised the formation energy by 0.01 eV per atom in our DFT code, but by 0.06 and 0.03 in VASP.", "The hull is built from a list of measured and predicted phases of these elements, in the same method. Most of those were relaxed by a learned potential and then loosely by DFT, which in a few left the potential's cell as it was.", "In our tests the cohesive energies of Th to Cm missed by up to 1 eV per atom.", "A label such as Ca1 counts that element's sites, in the structure's order.", "Our list of phases has no other structure of this formula, so none was compared.", "r²SCAN leaves the 4f electron of trivalent Ce at the Fermi level, which can make an insulator a metal. A partly filled 4f shell has several states in r²SCAN, and a calculation can end in one that is up to 0.1 eV per atom above the lowest.", "Thorium has no stable isotope, so this crystal is radioactive."], "caution": "Some of these results are doubtful; see the notes after them.", "structure": {"cell": {"a": 7.218, "b": 12.501, "c": 7.106, "beta": 109.79}, "sites": [["Ca", "2a", 0, 0, 0], ["Ca", "4g", 0, 0.3333, 0], ["Ce", "2d", 0, 0.5, 0.5], ["Th", "4h", 0, 0.1666, 0.5], ["P", "4i", 0.2498, 0, 0.737], ["P", "8j", 0.244, 0.3353, 0.7378]], "relaxed_in": "r²SCAN+rVV10", "before_relaxation": {"source": "a calculated one from the Alexandria database", "space_group": "C2/m", "cell": {"a": 7.241, "b": 12.539, "c": 7.12, "beta": 109.81}, "sites": [["Ca", "2a", 0, 0, 0], ["Ca", "4g", 0, 0.3332, 0], ["Ce", "2d", 0, 0.5, 0.5], ["Th", "4h", 0, 0.1666, 0.5], ["P", "4i", 0.249, 0, 0.736], ["P", "8j", 0.2437, 0.3351, 0.7365]]}}, "values": {"formation_energy_eV_per_atom": -1.587, "energy_above_hull_meV_per_atom": 1, "cohesive_energy_eV_per_atom": 5.34, "band_gap_eV": 0.79, "gap_is_direct": false, "least_direct_gap_eV": 0.88, "density_g_per_cm3": 5.01, "volume_Å3_per_atom": 25.14, "magnetic_order": "none", "formation_energy_with_spin_orbit_eV_per_atom": -1.59, "band_gap_with_spin_orbit_eV": 0.75, "least_direct_gap_with_spin_orbit_eV": 0.79, "dimensions_of_bonding": 3, "is_polar": false, "nearest_neighbours_Å": {"Ce–P": 2.86, "Th–P": 2.89, "Ca–P": 2.97}, "neighbours": {"Ca1": "6 P (4 at 2.97 and 2 at 3.00 Å) [CaP₆ octahedron]", "Ca2": "6 P (4 at 2.97 and 2 at 3.00 Å) [CaP₆ octahedron]", "Ce": "6 P at 2.86 Å [CeP₆ octahedron]", "Th": "6 P (2 at 2.89 and 4 at 2.90 Å) [ThP₆ octahedron, angles 86 to 93°]", "P1": "1 Ce at 2.86 Å, 2 Th at 2.89 Å and 3 Ca (2 at 2.97 and 1 at 3.00 Å)", "P2": "1 Ce at 2.86 Å, 2 Th at 2.90 Å and 3 Ca (2 at 2.97 and 1 at 3.00 Å)"}, "lowest_mixture_of_other_formulas": [{"formula": "CaThP2", "space_group": "R-3m", "share_of_atoms": 0.667, "formation_energy_eV_per_atom": -1.625, "structure_is_from": "Alexandria"}, {"formula": "CaCe5P6", "space_group": "C2/m", "share_of_atoms": 0.2, "formation_energy_eV_per_atom": -1.667, "structure_is_from": "Alexandria"}, {"formula": "CaP", "space_group": "P-62m", "share_of_atoms": 0.133, "formation_energy_eV_per_atom": -1.288, "structure_is_from": "the Materials Project"}], "energy_above_that_mixture_meV_per_atom": 1}, "notes_on_the_results": {"notes": ["Through its 6 P, each Ca shares edges with 6 Ca, 2 Ce and 4 Th, and corners with 2 Ce and 4 Th. Through its 6 P, Ce shares edges with 6 Ca and 6 Th, and corners with 6 Ca. Through its 6 P, Th shares edges with 6 Ca, 3 Ce and 3 Th, and corners with 6 Ca.", "The formation energy is relative to fcc Ca, fcc Ce, fcc Th and black P (measured enthalpies usually start from red P or else from white P, which lies higher).", "No moments survive from a start with parallel spins.", "The band gap is indirect, from Γ to the zone-boundary point k = (0.5, 0.5, −0.5). The least direct gap lies at Γ. Here k is in the reciprocal axes of the conventional cell.", "At its size, the gap in r²SCAN+rVV10 is typically 20 to 40% too narrow, by our tests, and can be under half the real one.", "Its Ce comes out tetravalent, with no moment, which is doubtful in a compound without N, O, F or Cl: in our tests Ce was trivalent in all 30 such compounds that had a gap and a measured structure, though most of their formulas ask for that. So the real crystal, if it exists, may have moments on Ce, and then a narrower gap or none, whatever the method's usual error."]}, "run_times": {"relaxation_and_ground_state": ["The learned potential PET-MAD, first guess at the structure, which DFT may not use (12 atoms): 10 s on 4 vCPUs (AMD EPYC).", "Our DFT code, r²SCAN+rVV10 single point, 2 runs (12 atoms, 36 k-points): 9 s and 34 s (spin-polarised) on 4 vCPUs.", "Our DFT code, r²SCAN+rVV10 single point, 2 runs (12 atoms): 9 s (150 k-points) and 10 s (192 k-points) on 16 vCPUs (AMD EPYC).", "Our DFT code, r²SCAN+rVV10 relaxation (12 atoms, 4×4×4 k-mesh, 5 steps): 15 s on 16 vCPUs (AMD EPYC).", "Our DFT code, r²SCAN+rVV10 single point with band energies, 2 runs (12 atoms, 100 k-points): 8 s (bands at 35 k-points) and 13 s (bands at 151 k-points) on 16 vCPUs.", "Our DFT code, r²SCAN+rVV10+SOC single point with band energies (12 atoms, 36 k-points, bands at 11 k-points): 9 s on 16 vCPUs (AMD EPYC).", "Together these used 21 vCPU-minutes."]}}